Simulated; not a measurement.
{"formula": "MoMnCo21B6", "space_group": "F-43m", "property": "orbital make-up of the electronic states", "method": {"name": "r²SCAN, with Löwdin's projections of the states", "program": "our DFT code", "known_error": "In our tests on 61 crystals, our DFT code and VASP agreed within 0.05 eV on a centre and 1 point on a share nine times in ten, but another choice of orbitals often changes a share by 10 to 60% of itself, and typically moves a centre by 0.1 eV, or by 0.3 for an early metal's d and 0.7 for a metal's p."}, "notes": ["Our DFT code projects the states on free atoms' orbitals, made orthogonal by Löwdin's method, and our own script averages over energy, so counts and shares are approximate.", "A shell's centre is the mean energy of the middle 80% of its filled states, over all its element's atoms, and its marks are the means around their 10% and 90% points. Its count includes its share of the bonds, so a formally empty shell has one too.", "Energies are from the Fermi level, and states are counted down to −12 eV, or −17 for Mo 4d and B 2p. A shell may have gaps between its marks, so its centre is a mean and needn't be a level. Weight in a distant band can pull a mark far out, and the centre too.", "Densities of states are of both spins, and are converged to about 5%, except beside narrow peaks and in dips. Those at the Fermi level are averaged over about 0.1 eV, so beside a steep edge they take in its tail.", "The rest of the states lies in shells that aren't named, such as most elements' outer s, or in no orbital, as between the atoms. Most metals' empty p shells aren't projected on, so their neighbours' counts and shares take in part of that weight.", "The remaining notes are on the crystal's structure and ground state.", "r²SCAN puts the magnetic metals Cr, Fe and Co too low in energy beside many of their compounds, so one that has been made can seem unstable, most of all where that element is among its competing phases.", "r²SCAN can give a metal moments that are too large, or that the real one lacks, and can choose the wrong order."], "values": {"filled_shells": {"Mo 4d": {"electrons_per_atom": 5.3, "centre_eV": -3.32, "lower_mark_eV": -5.4, "upper_mark_eV": -0.9}, "Mn 3d": {"electrons_per_atom": 5.7, "centre_eV": -2.24, "lower_mark_eV": -4.2, "upper_mark_eV": -0.6}, "Co 3d": {"electrons_per_atom": 7.8, "centre_eV": -2.58, "lower_mark_eV": -4.9, "upper_mark_eV": -0.7}, "B 2p": {"electrons_per_atom": 2.9, "centre_eV": -4.72, "lower_mark_eV": -6.8, "upper_mark_eV": -2.0}}, "states_at_the_fermi_level_per_eV_per_atom": 0.68, "mean_states_per_eV_per_atom_in_ranges_from_the_fermi_level": {"−1.5 to 0 eV": 1.09, "−0.3 to 0 eV": 0.99, "0 to 0.3 eV": 0.82, "0 to 1.5 eV": 0.76}, "shares_at_the_fermi_level_percent": {"Co 3d": 85, "B 2p": 4, "Mo 4d": 2, "Mn 3d": 2, "the rest": 7}, "states_at_the_fermi_level_per_eV_per_atom_of_its_element": {"Mo 4d": 0.43, "Mn 3d": 0.33, "Co 3d": 0.8, "B 2p": 0.14}}, "structure": {"cell": {"a": 10.41}, "sites": [["Mo", "4a", 0, 0, 0], ["Mn", "4b", 0.5, 0.5, 0.5], ["Co", "4c", 0.25, 0.25, 0.25], ["Co", "16e", 0.6331, 0.6331, 0.6331], ["Co", "16e", 0.869, 0.869, 0.869], ["Co", "48h", 0.0788, 0.0788, 0.2499], ["B", "24g", 0.5262, 0.25, 0.25]], "relaxed_in": "r²SCAN", "starting_structure": "a calculated one from the Materials Project"}, "ground_state": {"method": "r²SCAN", "program": "our DFT code", "energy_above_hull_meV_per_atom": 35, "magnetic_order": "ferromagnetic"}, "notes_on_the_results": {"notes": ["Within 1.5 eV of the Fermi level the density of states, per eV and atom and averaged over about 0.1 eV, is highest (1.72) at the lower end of that range. Within 1.5 eV of the Fermi level it is lowest (0.49) at +0.60 eV."]}, "run_times": {"this_property": ["Our DFT code, r²SCAN single point with density of states (29 atoms, 6×6×6 k-mesh, 11×11×11 k-mesh for the density of states, spin-polarised): 5.4 min on 16 vCPUs (Intel Xeon)."]}}